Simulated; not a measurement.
{"formula": "GdVO3", "space_group": "P-1", "property": "band gap", "method": {"name": "HSE06, without phonons or spin–orbit coupling", "program": "dft", "known_error": "In our tests on 44 magnetic insulators of 3d metals, HSE06 missed the measured gap, mostly an edge of absorption, by 0.7 eV on average, and was usually too wide."}, "notes": ["The least direct gap is taken within one spin.", "HSE06's band edges were sought on its k-mesh, at points where the ground state's bands lie at or near their edges, and where its own levels pointed to a narrower gap. So a place that symmetry doesn't fix is usually taken from those bands, and is only rough.", "Excitations within a partly filled d shell can absorb light far below this gap.", "HSE06 with spin–orbit coupling isn't set up here for magnets.", "Coordinates of k are in the reciprocal axes of the conventional cell.", "The remaining notes are on the crystal's structure and ground state.", "r²SCAN+U can choose the wrong magnetic order, or give one to a crystal that really has none.", "With a U, an order of the d orbitals can distort a crystal far more than it really does."], "caution": "The crystal's structure or ground state is in some doubt; see the notes after the results.", "values": {"band_gap_eV": 2.89, "gap_type": "indirect", "valence_top_at": "near k = (0.44, 0.19, −0.54)", "conduction_bottom_at": "near k = (0.41, −0.57, 0.09)", "least_direct_gap_eV": 2.96, "least_direct_gap_at": "near k = (0.41, −0.57, 0.09)", "band_gap_with_spin_orbit_eV": null, "sizes_of_the_largest_moments_within_atomic_spheres_μB": {"Gd": 6.83, "V": 1.54}}, "structure": {"cell": {"a": 5.391, "b": 5.445, "c": 5.753, "alpha": 117.46, "beta": 90.48, "gamma": 118.72}, "sites": [["Gd", "2i", 0.135, 0.2639, 0.3966], ["V", "2i", 0.338, 0.6882, 0.0302], ["O", "2i", 0.0626, 0.7679, 0.2317], ["O", "2i", 0.2886, 0.814, 0.768], ["O", "2i", 0.466, 0.5248, 0.2322]], "relaxed_in": "r²SCAN+U (U = 1 eV on V)", "starting_structure": "a calculated one from the Open Quantum Materials Database"}, "ground_state": {"method": "r²SCAN+U", "program": "dft", "energy_above_hull_meV_per_atom": 163, "band_gap_eV": 1.41, "magnetic_order": "ferrimagnetic", "kind_of_order_is_decided_in_this_method": false}, "notes_on_the_results": {"notes": ["Both edges belong to the minority spin.", "The remaining notes are on the crystal's structure and ground state.", "The crystal's relaxation began in space group R-3 with 10 atoms in the primitive cell, and didn't keep that symmetry.", "The crystal lies 163 meV per atom above another structure of this formula, one from the Materials Project in space group Pnma.", "The magnetic order is undecided, since the lowest states are too close to rank with confidence.", "The gap depends on the order: in r²SCAN+U and on the same k-points, another state, with opposed spins and no net moment, has a gap that is 0.20 eV wider."]}, "run_times": {"this_property": ["HSE06 single point with band energies (10 atoms, 60 k-points, bands at 11 k-points, spin-polarised): 51 s on 16 vCPUs (AMD EPYC)."]}}